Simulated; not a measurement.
{"formula": "Y2RuZn6", "space_group": "P-3m1", "property": "orbital make-up of the electronic states", "method": {"name": "r²SCAN, with Löwdin's projections of the states", "program": "our DFT code", "known_error": "In our tests on 61 crystals, our DFT code and VASP agreed within 0.05 eV on a centre and 1 point on a share nine times in ten, but another choice of orbitals often changes a share by 10 to 60% of itself, and typically moves a centre by 0.1 eV, or by 0.3 for an early metal's d and 0.7 for a metal's p."}, "notes": ["Our DFT code projects the states on free atoms' orbitals, made orthogonal by Löwdin's method, and our own script averages over energy, so counts and shares are approximate.", "A shell's centre is the mean energy of the middle 80% of its filled states, over all its element's atoms, and its marks are the means around their 10% and 90% points. Its count includes its share of the bonds, so a formally empty shell has one too.", "In our tests against measurement (in arXiv:1505.05245 and arXiv:2007.11150), r²SCAN put the d states of Zn and Cd 1.6 to 3.2 eV too high.", "Energies are from the Fermi level, and states are counted down to −12 eV, or −17 for Y 4d and Zn 3d. A shell may have gaps between its marks, so its centre is a mean and needn't be a level. Weight in a distant band can pull a mark far out, and the centre too.", "Densities of states are of both spins, and are converged to about 5%, except beside narrow peaks and in dips. Those at the Fermi level are averaged over about 0.1 eV, so beside a steep edge they take in its tail.", "The rest of the states lies in shells that aren't named, such as most elements' outer s, or in no orbital, as between the atoms. Most metals' empty p shells aren't projected on, so their neighbours' counts and shares take in part of that weight.", "The d shell of Y is wide enough to take in part of the neighbours' states, so its weight in the filled states and at the Fermi level can be too high."], "values": {"filled_shells": {"Y 4d": {"electrons_per_atom": 2.6, "centre_eV": -2.14, "lower_mark_eV": -6.1, "upper_mark_eV": -0.3}, "Ru 4d": {"electrons_per_atom": 7.8, "centre_eV": -1.89, "lower_mark_eV": -3.9, "upper_mark_eV": -0.9}, "Zn 3d": {"electrons_per_atom": 10.0, "centre_eV": -7.44, "lower_mark_eV": -7.9, "upper_mark_eV": -7.0}}, "states_at_the_fermi_level_per_eV_per_atom": 0.54, "mean_states_per_eV_per_atom_in_ranges_from_the_fermi_level": {"−1.5 to 0 eV": 0.53, "−0.3 to 0 eV": 0.46, "0 to 0.3 eV": 0.54, "0 to 1.5 eV": 0.5}, "shares_at_the_fermi_level_percent": {"Y 4d": 47, "Ru 4d": 15, "Zn 3d": 2, "the rest": 36}, "states_at_the_fermi_level_per_eV_per_atom_of_its_element": {"Y 4d": 1.14, "Ru 4d": 0.72, "Zn 3d": 0.012}}, "structure": {"cell": {"a": 5.616, "c": 5.729}, "sites": [["Y", "2d", "1/3", "2/3", 0.1471], ["Ru", "1a", 0, 0, 0], ["Zn", "6i", 0.1765, 0.8235, 0.6686]], "relaxed_in": "r²SCAN", "starting_structure": "a calculated one from the Alexandria database"}, "ground_state": {"method": "r²SCAN", "program": "our DFT code", "energy_above_hull_meV_per_atom": 29, "magnetic_order": "none"}, "notes_on_the_results": {"notes": ["Within 1.5 eV of the Fermi level the density of states, per eV and atom and averaged over about 0.1 eV, is highest (0.91) at the lower end of that range. Within 1.5 eV of the Fermi level it is lowest (0.33) at +1.05 eV."]}, "run_times": {"this_property": ["Our DFT code, r²SCAN single point with density of states (9 atoms, 294 k-points, 2,352-point k-mesh for the density of states): 15 s on 16 vCPUs (AMD EPYC)."]}}